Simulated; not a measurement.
{"layers_of": "C", "formula": "C", "series": "Only the coverage changes.", "face": "C49-TiSi₂(021)", "about": "Part of a network of reactions for the thermal atomic layer deposition of TiSi2 on itself. The slab was cut from the crystal at rev-vdW-DF2's lattice (a = 3.537, b = 13.585, c = 3.572 Å), and is 8.6 Å thick, with its lowest 56% of atoms held and Si outermost. In rev-vdW-DF2 it had the lowest surface energy, by only 0.1%, of 34 endings of 9 low-index faces that aren't polar, each in its smallest cell, at chemical potentials midway between those of the film's equilibria with its two neighbouring solids. In rev-vdW-DF2's tests of this slab with Cl, CO and an adatom, a finer k-mesh than the energies' moved an energy of adsorption by up to 0.010 eV (0.7%), a wider cell (where the site was the same) by 0.01 eV (0.8%), and more held layers by 0.04 eV (3.3%), where the percentages are of those energies' mean size. By rev-vdW-DF2's static energies this ending would take up more Si even at the film's Si-poor limit, so a lone fragment here binds to a face that would probably be partly covered. The solid TiSi2 of a cycle's reactions is the usual form, against which this one's static energy is -0.015 eV an atom in rev-vdW-DF2. The film is taken to be this form of the crystal, though it may grow in another, or be amorphous.", "method": "Plane-wave PAW DFT in our DFT code. rev-vdW-DF2 made the structures and vibrations, from starts that learned potentials proposed, and r²SCAN+rVV10, optB88-vdW and RPBE are single points on those structures. optB88-vdW is close kin to rev-vdW-DF2, so their agreement shows little. RPBE has no dispersion, so it binds large fragments too weakly, to the slab and to each other. A star marks what is adsorbed. Energies are electronic, with no zero-point energy unless they say so. PET-MAD ran with D3 dispersion. The slab is Ti30Si60, with its lowest 50 atoms held, in a cell of 1.36 nm² by 22.5 Å, with a dipole correction. Its k-mesh is 2×2 shifted for structures and 3×3 for energies, which are extrapolated from a Gaussian smearing of 0.2 eV. Each energy had a search for lower electronic states. rev-vdW-DF2's also tested for a magnet, and the other methods have spin only where it found one. Each layer is the lowest that was found with every copy whole and touching the slab, and with no atom of the slab over about 1.8 Å from its site. It has to repeat with the cell, so an order that doesn't fit is missed. Copies may not come within bonding distance, of about 1.25 single bonds, except by metal, Si or B atoms, or as bare P. Nothing here tests a layer against breaking up, or against a compound of the film.", "known_errors": ["Against 9 binding energies of H, O and small molecules on Ru, Rh and Ir, derived from measurements, the mean absolute error was 0.33 eV (29% of the mean size) in rev-vdW-DF2, 0.49 (43%) in r²SCAN+rVV10, 0.33 (29%) in optB88-vdW and 0.29 (25%) in RPBE. In rev-vdW-DF2, all of them were too strong. RPBE's error is mostly that of NH₃ and two alkanes, which it binds too weakly or not at all. In rev-vdW-DF2, 7 differences between them of over 0.2 eV (0.61 on average) were 25% off, and 100% had the right sign. So rev-vdW-DF2 missed our pass mark (0.2 eV and 25%, with differences under 50% off and 85% right in sign). Trends between faces are barely tested. No measured case had a halogen, a precursor or a large ligand, or was on Mo or a compound.", "Against the 7 densest layers seen in vacuum on Ru and Rh, the mean absolute error was 0.10 of a layer (17% of the mean size) in rev-vdW-DF2, 0.14 (23%) in r²SCAN+rVV10, 0.10 (17%) in optB88-vdW and 0.08 (14%) in RPBE. Ours end where one more molecule binds by under 30 kT, partly at assumed temperatures, and Cl's and Br's were 56% and 31% too dense in rev-vdW-DF2, though slow sticking may limit the measured ones. Against 2 measured falls of binding with coverage on Ru, the mean absolute error was 0.18 eV (41% of the mean size) in rev-vdW-DF2, 0.15 (34%) in r²SCAN+rVV10, 0.18 (40%) in optB88-vdW and 0.07 (16%) in RPBE. So rev-vdW-DF2 met our pass mark (20% in the layers, and 0.2 eV and 50% in the falls). No measured case was of a large ligand, or on Mo or a compound.", "For 42 random fragments and faces, a search twice as long from another seed differed by 0.010 eV a copy on average over 216 counts (4% of their mean change with coverage), and 0.24 at worst, where no atom of the slab had moved by over 0.8 Å. Where one had, it was 0.037 eV a copy on average over 69 counts (11% of their mean change with coverage), and 0.23 at worst.", "In 54 random cases with no spin in the narrower cells, VASP's r²SCAN+rVV10 gave the changes in a copy's mean energy with coverage within 0.011 eV of this program's on average (2.4% of their mean size), and 0.05 eV at worst."], "search": "At each count the learned potential PET-MAD began 64 to 96 relaxations, of ordered and random arrangements and of changes to the lowest. Another learned potential also ranked the lowest, with short anneals. DFT relaxed up to 4 of each count, and a lower one may exist.", "reaction": "CH4(g) → C* + 2 H2(g)", "how_to_read": "A further copy's energy is the mean for those added since the row before. Structures have z from the clean slab's highest atom. Only the last listed copy vibrates, with everything else still, and it needn't be a typical one.", "clean_face_in_rev-vdW-DF2": {"sides_Å": [[11.71, 0.0], [-1.65, 11.59]], "repeats_of_its_smallest_cell": 5, "work_function_eV": 4.95, "highest_atoms_Å": "Si 8.72 1.95 -2.32; Si 6.04 4.27 -2.32; Si 9.74 11.22 -2.32; Si 0.70 8.90 -2.32; Si 3.37 6.58 -2.32; Si 4.95 11.10 -1.83; Si 3.93 1.83 -1.83; Si 7.62 8.78 -1.83; Si 10.29 6.46 -1.83; Si 1.26 4.14 -1.83; Ti 3.24 9.13 -1.30; Ti 0.57 11.44 -1.30; Ti 5.91 6.81 -1.30; Ti 8.58 4.49 -1.31; Ti 11.25 2.17 -1.31; Ti 6.46 2.05 -1.03; Ti 3.79 4.37 -1.03; Ti 7.48 11.32 -1.03; Ti 10.16 9.00 -1.03; Ti 1.12 6.68 -1.03; Si 4.80 0.13 -0.28; Si 2.12 2.45 -0.28; Si 5.81 9.41 -0.28; Si 8.49 7.08 -0.28; Si -0.55 4.76 -0.28; Si 0.87 9.10 0.00; Si 9.91 11.42 0.00; Si 3.55 6.78 0.00; Si 6.22 4.46 0.00; Si 8.89 2.14 0.00"}, "layers": [{"copies": 1, "per_nm²": 0.7, "each_further_copy_eV": {"rev-vdW-DF2": 1.26, "r²SCAN+rVV10": 1.38, "optB88-vdW": 1.21, "RPBE": 1.63, "range": "0.42 eV, 31% of their mean size (0.17 eV without RPBE)", "signs": "agree"}, "in_rev-vdW-DF2": {"copies_by_their_bonds": {"C to 2 Si and 2 Ti": 1}, "bonds_to_the_slab_Å": {"C–Si": "1.78 to 1.81", "C–Ti": "2.20"}, "mean_bader_charge_e": -2.25, "work_function_eV": 4.89, "largest_move_of_a_slab_atom_Å": 0.19, "the_last_copy's_wavenumbers_cm-1": "338 356 910", "structure_Å": "C 4.73 8.15 0.05"}}, {"copies": 3, "per_nm²": 2.2, "each_further_copy_eV": {"rev-vdW-DF2": 1.26, "r²SCAN+rVV10": 1.37, "optB88-vdW": 1.21, "RPBE": 1.63, "range": "0.42 eV, 31% of their mean size (0.16 eV without RPBE)", "signs": "agree"}, "mean_of_all_copies_eV": {"rev-vdW-DF2": 1.26, "r²SCAN+rVV10": 1.37, "optB88-vdW": 1.21, "RPBE": 1.63}, "in_rev-vdW-DF2": {"copies_by_their_bonds": {"C to 2 Si and 2 Ti": 3}, "bonds_to_the_slab_Å": {"C–Si": "1.78 to 1.80", "C–Ti": "2.20 to 2.22"}, "to_the_nearest_other_copy_Å": "3.56 to 7.06", "mean_bader_charge_e": -2.25, "work_function_eV": 4.81, "largest_move_of_a_slab_atom_Å": 0.19, "the_last_copy's_wavenumbers_cm-1": "326 356 915", "structure_Å": "C 2.06 10.48 0.04; C 4.74 8.15 0.04; C 10.08 3.52 0.08"}}, {"copies": 5, "per_nm²": 3.7, "each_further_copy_eV": {"rev-vdW-DF2": 1.25, "r²SCAN+rVV10": 1.37, "optB88-vdW": 1.2, "RPBE": 1.66, "range": "0.46 eV, 34% of their mean size (0.17 eV without RPBE)", "signs": "agree"}, "mean_of_all_copies_eV": {"rev-vdW-DF2": 1.26, "r²SCAN+rVV10": 1.37, "optB88-vdW": 1.2, "RPBE": 1.64}, "in_rev-vdW-DF2": {"copies_by_their_bonds": {"C to 2 Si and 2 Ti": 5}, "bonds_to_the_slab_Å": {"C–Si": "1.78 to 1.80", "C–Ti": "2.20"}, "to_the_nearest_other_copy_Å": "3.54", "mean_bader_charge_e": -2.25, "work_function_eV": 4.7, "largest_move_of_a_slab_atom_Å": 0.2, "the_last_copy's_wavenumbers_cm-1": "357 377 923", "structure_Å": "C 4.75 8.17 0.03; C 1.06 1.22 0.03; C 7.42 5.85 0.03; C 2.08 10.49 0.03; C 10.09 3.54 0.03"}}, {"copies": 6, "per_nm²": 4.4, "each_further_copy_eV": {"rev-vdW-DF2": 2.73, "r²SCAN+rVV10": 2.97, "optB88-vdW": 2.65, "RPBE": 3.09, "range": "0.44 eV, 15% of their mean size (0.32 eV without RPBE)", "signs": "agree"}, "mean_of_all_copies_eV": {"rev-vdW-DF2": 1.5, "r²SCAN+rVV10": 1.64, "optB88-vdW": 1.45, "RPBE": 1.88}, "in_rev-vdW-DF2": {"copies_by_their_bonds": {"C to 2 Si and 2 Ti": 6}, "bonds_to_the_slab_Å": {"C–Si": "1.78 to 1.84", "C–Ti": "2.00 to 2.53"}, "to_the_nearest_other_copy_Å": "2.90 to 3.53", "mean_bader_charge_e": -2.2, "work_function_eV": 4.75, "largest_move_of_a_slab_atom_Å": 0.35, "the_last_copy's_wavenumbers_cm-1": "278 542 797", "structure_Å": "C 4.70 8.24 0.01; C 1.05 1.21 0.02; C 7.49 5.81 0.01; C 2.08 10.50 0.02; C 10.10 3.54 0.02; C 4.65 5.36 0.43"}}, {"copies": 8, "per_nm²": 5.9, "each_further_copy_eV": {"rev-vdW-DF2": 2.14, "r²SCAN+rVV10": 2.27, "optB88-vdW": 2.03, "RPBE": 2.47, "range": "0.44 eV, 20% of their mean size (0.24 eV without RPBE)", "signs": "agree"}, "mean_of_all_copies_eV": {"rev-vdW-DF2": 1.66, "r²SCAN+rVV10": 1.8, "optB88-vdW": 1.59, "RPBE": 2.03}, "in_rev-vdW-DF2": {"copies_by_their_bonds": {"C to 2 Si and 2 Ti": 8}, "bonds_to_the_slab_Å": {"C–Si": "1.76 to 1.86", "C–Ti": "2.02 to 2.65"}, "to_the_nearest_other_copy_Å": "2.89 to 3.52", "copies_under_a_slab_atom": 2, "mean_bader_charge_e": -2.22, "work_function_eV": 4.7, "largest_move_of_a_slab_atom_Å": 0.8, "the_last_copy's_wavenumbers_cm-1": "334 406 875", "structure_Å": "C 2.16 7.55 0.45; C 7.53 6.06 0.15; C 4.94 8.30 0.15; C 4.67 5.38 0.55; C 7.17 3.20 0.45; C 1.06 1.22 0.01; C 2.06 10.48 -0.02; C 10.09 3.51 -0.02"}}, {"copies": 10, "per_nm²": 7.4, "each_further_copy_eV": {"rev-vdW-DF2": 2.22, "r²SCAN+rVV10": 2.34, "optB88-vdW": 2.15, "RPBE": 2.49, "range": "0.34 eV, 15% of their mean size (0.19 eV without RPBE)", "signs": "agree"}, "mean_of_all_copies_eV": {"rev-vdW-DF2": 1.77, "r²SCAN+rVV10": 1.91, "optB88-vdW": 1.7, "RPBE": 2.12}, "in_rev-vdW-DF2": {"copies_by_their_bonds": {"C to 2 Si and 2 Ti": 10}, "bonds_to_the_slab_Å": {"C–Si": "1.76 to 1.87", "C–Ti": "2.03 to 2.57"}, "to_the_nearest_other_copy_Å": "2.92", "copies_under_a_slab_atom": 5, "mean_bader_charge_e": -2.2, "work_function_eV": 4.66, "largest_move_of_a_slab_atom_Å": 0.75, "the_last_copy's_wavenumbers_cm-1": "324 374 998", "structure_Å": "C 4.85 8.29 0.11; C 4.69 5.41 0.52; C -0.65 10.04 0.52; C 10.20 3.66 0.11; C 1.16 1.34 0.11; C 7.53 5.97 0.11; C 10.03 0.77 0.52; C 7.36 3.09 0.52; C 2.02 7.72 0.52; C 2.18 10.61 0.11"}}, {"copies": 11, "per_nm²": 8.1, "mean_of_all_copies_eV": {"rev-vdW-DF2": 1.87, "r²SCAN+rVV10": 2.03, "optB88-vdW": 1.8, "RPBE": 2.23}, "in_rev-vdW-DF2": {"copies_by_their_bonds": {"C to 2 Si and 2 Ti": 10, "C to 3 Si and 2 Ti": 1}, "bonds_to_the_slab_Å": {"C–Si": "1.75 to 1.93", "C–Ti": "2.04 to 2.52"}, "to_the_nearest_other_copy_Å": "2.89 to 3.21", "copies_under_a_slab_atom": 5, "mean_bader_charge_e": -2.21, "work_function_eV": 4.61, "largest_move_of_a_slab_atom_Å": 0.84, "the_last_copy_is_bonded": "C to 3 Si and 2 Ti", "the_last_copy's_wavenumbers_cm-1": "463 527 564", "structure_Å": "C 4.89 8.34 0.05; C 4.73 5.46 0.50; C -0.61 10.09 0.50; C 10.21 3.67 0.11; C 1.18 1.36 0.13; C 7.54 6.00 0.13; C 10.07 0.80 0.52; C 7.39 3.13 0.52; C 2.08 7.79 0.47; C 2.22 10.66 0.05; C 6.94 -0.09 -0.32"}}, {"copies": 13, "per_nm²": 9.6, "mean_of_all_copies_eV": {"rev-vdW-DF2": 1.92, "r²SCAN+rVV10": 2.08, "optB88-vdW": 1.85, "RPBE": 2.28}, "in_rev-vdW-DF2": {"copies_by_their_bonds": {"C to 2 Si and 2 Ti": 5, "C to 3 Si and 1 Ti": 4, "C to 3 Si and 2 Ti": 3, "C to 2 Si and 4 Ti": 1}, "bonds_to_the_slab_Å": {"C–Si": "1.76 to 2.10", "C–Ti": "2.10 to 2.55"}, "to_the_nearest_other_copy_Å": "2.79 to 3.13", "copies_under_a_slab_atom": 7, "mean_bader_charge_e": -2.3, "work_function_eV": 4.64, "largest_move_of_a_slab_atom_Å": 1.45, "the_last_copy_is_bonded": "C to 2 Si and 2 Ti", "the_last_copy's_wavenumbers_cm-1": "347 448 906", "structure_Å": "C 5.16 10.22 -0.30; C 1.47 1.78 0.22; C 3.46 4.77 0.79; C 6.26 4.41 -0.54; C 0.68 4.57 -0.33; C 5.05 7.05 0.67; C 10.57 0.60 -0.16; C 9.71 3.47 0.28; C 1.97 7.90 0.39; C 7.48 8.18 -0.32; C 9.79 6.32 -0.32; C -0.51 10.19 0.49; C 2.26 10.79 0.07"}}, {"copies": 15, "per_nm²": 11.1, "mean_of_all_copies_eV": {"rev-vdW-DF2": 1.99, "r²SCAN+rVV10": 2.15, "optB88-vdW": 1.92, "RPBE": 2.36}, "in_rev-vdW-DF2": {"copies_by_their_bonds": {"C to 2 Si and 2 Ti": 8, "C to 3 Si and 2 Ti": 4, "C to 3 Si and 1 Ti": 3}, "bonds_to_the_slab_Å": {"C–Si": "1.78 to 2.21", "C–Ti": "2.03 to 2.60"}, "to_the_nearest_other_copy_Å": "2.66 to 3.00", "copies_under_a_slab_atom": 9, "mean_bader_charge_e": -2.26, "work_function_eV": 4.69, "largest_move_of_a_slab_atom_Å": 1.36, "the_last_copy_is_bonded": "C to 3 Si and 1 Ti", "the_last_copy's_wavenumbers_cm-1": "454 538 630", "structure_Å": "C 0.48 4.46 -0.31; C 1.74 7.74 0.52; C 4.58 7.48 0.23; C 5.03 3.06 -0.92; C 1.42 1.68 0.20; C 6.63 5.04 -0.16; C 9.56 5.98 -0.28; C 9.48 3.19 0.26; C 7.36 0.92 0.67; C 2.60 10.71 0.23; C 5.34 10.08 -0.57; C 7.36 7.95 -0.31; C 10.40 0.46 0.42; C -0.35 10.22 0.54; C 3.35 4.67 0.81"}}], "denser_layers": "With 16 copies PET-MAD's relaxations left no such layer: two copies came within bonding distance (32 starts). DFT didn't try that count. So the last row is where the search ended, and a real layer may saturate before or after it.", "unevenness": "In rev-vdW-DF2 these counts lie above patches of a thinner and a denser layer: 6 (0.44 eV a cell), 11 (0.46 eV a cell). Either the copies gather into islands, or the denser layer rebuilds the face, or the cell or the search missed a lower arrangement.", "whether_the_methods_agree_on_further_copies": {"margin_eV": 0.05, "on_each_member's_sign": {"agree": 6, "disagree": 0}, "on_each_pair's_order": {"agree": 11, "disagree": 0, "too_close_to_tell": 4}}, "doubts": ["Some of these results are doubtful; see the notes after them."], "notes_on_the_results": {"doubts": ["With 11, 13, 15 in the cell, atoms of the slab move by up to 1.4 Å, which the listed structures don't show. So those energies include a lifting of atoms or a rebuilding of the face, which wasn't searched for itself. They can lie several eV a cell above the lowest, so no further copy's energy is listed between such a row and the next."]}, "run_times": ["a search for a fragment's layers with the learned potential PET-MAD (110 atoms): 2,283 s on 16 vCPUs (AMD EPYC).", "anneals by molecular dynamics, and relaxations with a learned potential, and not DFT, 9 runs (91 to 105 atoms): 109 to 166 s each on one shared H100.", "relaxations with a learned potential, and not DFT, 9 runs (91 to 105 atoms): 1 to 2 s each on one shared H100.", "rev-vdW-DF2 relaxation of a slab in our DFT code, 32 runs (90 to 105 atoms): 40 to 394 s each on 16 vCPUs (AMD EPYC, Intel Xeon).", "rev-vdW-DF2 single point on a slab in our DFT code, with a search for lower electronic states, 11 runs (90 to 105 atoms): 19 to 821 s each on 16 vCPUs (AMD EPYC, Intel Xeon).", "r²SCAN+rVV10 single point on a slab in our DFT code, with a search for lower electronic states, 10 runs (90 to 105 atoms): 124 to 625 s each on 16 vCPUs (AMD EPYC, Intel Xeon).", "optB88-vdW single point on a slab in our DFT code, with a search for lower electronic states, 10 runs (90 to 105 atoms): 35 to 103 s each on 16 vCPUs (AMD EPYC, Intel Xeon).", "RPBE single point on a slab in our DFT code, with a search for lower electronic states, 10 runs (90 to 105 atoms): 31 to 65 s each on 16 vCPUs (AMD EPYC, Intel Xeon).", "rev-vdW-DF2 force constants of an adsorbate by finite differences in our DFT code, 9 runs (91 to 105 atoms): 70 to 184 s each on 16 vCPUs (AMD EPYC, Intel Xeon)."]}